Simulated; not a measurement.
{"formula": "CuMg(SeO3)2", "space_group": "C2/m", "property": "magnetic ground state among collinear orders", "method": {"name": "r²SCAN", "program": "dft", "known_error": "On insulators without a U in our tests, it told rightly whether a magnet has a net moment or is an antiferromagnet in 124 of 135, missed measured ordered moments by 0.4 μB on average, and gave an order to 9 of 22 that really have none. Its competing phases and elements may have used one too. Put on one zero, their energies agreed within 0.13 meV per atom in nine of ten, but about one magnetic run in fifty ended in another state."}, "notes": ["The moments are spins alone, and a site's is that within a sphere whose radius is about 0.4 of its atom's shortest bond.", "A label such as O2 counts that element's sites, in the structure's order.", "r²SCAN binds monovalent Cu in oxides too weakly against divalent Cu and the metal, by about 0.1 eV for each Cu atom in our test against measurement. So it makes Cu₂O unstable against CuO and Cu, though the real one is stable."], "caution": "Some of these results are doubtful; see the notes after them.", "values": {"magnetic_order": "antiferromagnetic", "kind_of_order_is_decided_in_this_method": true, "net_moment_μB_per_formula_unit": 0.0, "site_moments_μB": {"Cu": [0.65, -0.65], "O2": [0.07, -0.07]}, "list_of_orders": [{"order": "the ground state's order (spins opposed in half of the Cu–Cu pairs at 4.91 Å and all at 6.20 Å)", "energy_meV_per_magnetic_atom": -20}, {"order": "spins opposed in half of the Cu–Cu pairs at 4.91 Å and none at 6.20 Å", "energy_meV_per_magnetic_atom": -19.1}, {"order": "spins opposed in all of the Cu–Cu pairs at 4.91 Å and all at 6.20 Å", "energy_meV_per_magnetic_atom": -1.3}, {"order": "spins opposed in none of the Cu–Cu pairs at 4.91 Å and all at 6.20 Å", "energy_meV_per_magnetic_atom": -0.9}, {"order": "parallel spins", "energy_meV_per_magnetic_atom": 0}]}, "structure": {"cell": {"a": 8.3, "b": 5.286, "c": 6.196, "beta": 93.5}, "sites": [["Cu", "2a", 0, 0, 0], ["Mg", "2c", 0, 0, 0.5], ["Se", "4i", 0.3442, 0, 0.7939], ["O", "4i", 0.2435, 0, 0.5587], ["O", "8j", 0.0221, 0.2484, 0.2308]], "relaxed_in": "r²SCAN", "starting_structure": "a calculated one from the Open Quantum Materials Database"}, "ground_state": {"method": "r²SCAN", "program": "dft", "energy_above_hull_meV_per_atom": 38}, "notes_on_the_results": {"notes": ["By their coarse meshes of k-points, the list's energies can be several meV off.", "Spins are opposed in half of the Cu–Cu pairs at 4.92 Å and in all at 5.29 Å. The spins form alternating (1 1 −1) layers, 3.7 Å apart.", "This is the lowest state found from seven collinear starts. The list's distances and energies, per Cu, are from rougher runs with fewer k-points, on the structure relaxed from parallel spins. With the two compared states relaxed and with the full k-points, this state lies 20 meV per Cu below parallel spins. The list leaves out further states, from −0.3 up.", "Without a U, the gap in r²SCAN of a compound with moments on an open d shell can be several times too narrow."]}}